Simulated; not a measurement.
{"material": "Os(0001) on TiSi₂(010) (C54 structure)", "family": "metal films on ceramics with which they would react", "design": {"metal": "Os(0001)", "substrate": "TiSi2(010)"}, "interface": "Os(0001) on TiSi₂(010) (C54 structure)", "metal_structure": "hcp", "model": "A clean film on a clean face, at 0 K. It is strained to a common cell with at least six of its atoms to a layer, and never to a smaller one or a multiple of that, even where the two lattices match, so it usually meets the face at many different sites. The work of adhesion is the work to part them, or twice the metal's surface energy if that is less. The contact angle follows from it by the Young–Dupré equation.", "method": "r²SCAN+rVV10 with PAW at 450 eV, in the DFT code. The learned potential PET-MAD searched for the face's reconstruction and the film's placing, and DFT relaxed the lowest that it found, with the ceramic's lower half held and the film's outer layers rigid. There is no dipole correction. Each material's crystal and surface energy, and an insulator's band edges, were calculated once beforehand, and aren't among this design's timed runs.", "check_against_measurements": {"summary": "This method failed its check. On 45 pairs that would react, changes in the work of adhesion were 1.3 J/m² from those of liquid drops, mostly read at second hand, where 0.45 was allowed and predicting none gives 0.94. Under half of the large changes had the right sign. The drops' works were divided by 0.78, for temperature. A real drop lies on the products of its reaction, while this film lies on the unreacted crystal. The angle was not scored, and the height and any barrier are unchecked.", "properties": {}}, "work_of_adhesion_J_per_m2": 4.21, "work_to_part_J_per_m2": 4.21, "work_to_part_before_sides_relax_J_per_m2": 4.61, "work_to_part_by_PET_MAD_J_per_m2": 3.49, "given_back_as_sides_relax_J_per_m2": {"film": 0.15, "ceramic": 0.25}, "contact_angle_degrees": 81, "metal_surface_energy_J_per_m2": 3.64, "ceramic_surface_energy_mean_of_both_faces_J_per_m2": 2.17, "first_layer_above_highest_ceramic_atom_angstrom": 1.85, "first_layer_to_nearest_ceramic_atom": {"Os–Si": {"least_angstrom": 2.36, "mean_angstrom": 2.47, "film_atoms": 13, "film_atoms_near_the_least": 13, "near_means_within_angstrom": 0.35}, "Os–Ti": {"least_angstrom": 2.53, "mean_angstrom": 2.94, "film_atoms": 13, "film_atoms_near_the_least": 7, "near_means_within_angstrom": 0.35}}, "in_the_top_angstrom_of_a_cell_of_the_bare_face": "1 Si and 1 Ti", "area_angstrom2": 81.2, "film_principal_strains": [-0.0013, -0.0308], "angle_as_laid_between_film_shortest_in_plane_bond_and_face_shortest_repeat_degrees": 14.3, "k_mesh": [3, 3, 1], "crystals": ["TiSi₂ is indexed in Fddd, with a = 4.771 Å, b = 8.210 Å, c = 8.514 Å, as DFT relaxed it. It started from the Crystallography Open Database's entry 1532210, which PET-MAD relaxed first."], "structure_relaxed_by_PET_MAD": {"cell_angstrom": [[9.541, 0.0, 0.0], [-4.771, 8.514, 0.0], [0.0, 0.0, 26.588]], "elements": ["Si", "Si", "Si", "Si", "Ti", "Ti", "Ti", "Ti", "Si", "Si", "Si", "Si", "Si", "Si", "Si", "Si", "Ti", "Ti", "Ti", "Ti", "Si", "Si", "Si", "Si", "Si", "Si", "Si", "Si", "Ti", "Ti", "Ti", "Ti", "Si", "Si", "Si", "Si", "Si", "Si", "Si", "Si", "Ti", "Ti", "Ti", "Ti", "Si", "Si", "Si", "Si", "Os", "Os", "Os", "Os", "Os", "Os", "Os", "Os", "Os", "Os", "Os", "Os", "Os", "Os", "Os", "Os", "Os", "Os", "Os", "Os", "Os", "Os", "Os", "Os", "Os", "Os", "Os", "Os", "Os", "Os", "Os", "Os", "Os", "Os", "Os", "Os", "Os", "Os", "Os", "Os", "Os", "Os", "Os", "Os", "Os", "Os", "Os", "Os", "Os", "Os", "Os", "Os"], "positions_angstrom": [[-2.183, 8.292, 5.5], [0.202, 4.036, 5.5], [2.588, 8.292, 5.5], [4.973, 4.036, 5.5], [8.311, 2.076, 6.058], [5.926, 6.332, 6.058], [3.541, 2.076, 6.058], [1.155, 6.332, 6.058], [0.06, 0.004, 6.697], [-2.326, 4.261, 6.697], [4.83, 0.004, 6.697], [2.445, 4.261, 6.697], [1.152, 2.168, 7.199], [-1.233, 6.425, 7.199], [5.923, 2.168, 7.199], [3.538, 6.425, 7.199], [2.358, 0.022, 8.166], [-0.028, 4.279, 8.166], [7.128, 0.022, 8.166], [4.743, 4.279, 8.166], [-1.193, 2.128, 8.786], [-3.578, 6.386, 8.786], [3.578, 2.128, 8.786], [1.193, 6.386, 8.786], [9.518, -0.007, 9.302], [7.142, 4.26, 9.33], [4.757, 0.018, 9.349], [2.351, 4.27, 9.355], [1.164, 2.14, 10.1], [-1.205, 6.431, 10.103], [5.972, 2.118, 10.154], [3.591, 6.359, 10.161], [2.39, 0.079, 10.92], [0.013, 4.37, 10.943], [7.115, -0.067, 10.84], [4.67, 4.117, 10.813], [-1.095, 2.228, 11.187], [-3.488, 6.48, 11.213], [3.466, 2.118, 11.713], [1.259, 6.452, 11.828], [4.574, 8.321, 12.237], [7.097, 4.293, 12.202], [0.089, 8.674, 12.18], [2.284, 4.241, 12.226], [1.076, 2.026, 12.695], [-1.404, 6.713, 12.677], [6.764, 1.714, 12.682], [4.495, 5.515, 12.732], [1.897, 15.964, 14.569], [3.752, 13.922, 14.622], [4.462, 16.537, 14.608], [4.857, 9.415, 14.6], [5.574, 12.053, 14.573], [6.309, 14.647, 14.463], [11.836, 8.71, 14.529], [7.511, 10.072, 14.429], [8.197, 12.696, 14.599], [8.876, 15.357, 14.648], [9.988, 10.714, 14.586], [1.188, 13.333, 14.606], [3.033, 11.392, 14.578], [2.279, 14.447, 16.716], [4.116, 12.456, 16.782], [4.862, 15.065, 16.738], [0.444, 16.415, 16.761], [5.973, 10.518, 16.709], [6.687, 13.139, 16.702], [7.389, 15.739, 16.744], [7.765, 8.551, 16.696], [8.512, 11.154, 16.741], [9.25, 13.793, 16.772], [10.35, 9.196, 16.7], [11.092, 11.811, 16.714], [3.366, 9.841, 16.729], [1.915, 15.958, 18.932], [3.75, 13.993, 18.932], [4.483, 16.613, 18.932], [4.85, 9.409, 18.932], [5.584, 12.029, 18.932], [6.318, 14.648, 18.932], [11.823, 8.754, 18.932], [7.419, 10.064, 18.932], [8.153, 12.684, 18.932], [8.887, 15.303, 18.932], [9.988, 10.719, 18.932], [1.181, 13.338, 18.932], [3.016, 11.374, 18.932], [2.282, 14.43, 21.088], [4.116, 12.465, 21.088], [4.85, 15.085, 21.088], [0.447, 16.395, 21.088], [5.951, 10.5, 21.088], [6.685, 13.12, 21.088], [7.419, 15.74, 21.088], [7.786, 8.536, 21.088], [8.52, 11.155, 21.088], [9.254, 13.775, 21.088], [10.355, 9.191, 21.088], [11.089, 11.81, 21.088], [3.382, 9.846, 21.088]]}, "structure_relaxed_by_DFT": {"cell_angstrom": [[9.541, 0.0, 0.0], [-4.771, 8.514, 0.0], [0.0, 0.0, 26.588]], "elements": ["Si", "Si", "Si", "Si", "Ti", "Ti", "Ti", "Ti", "Si", "Si", "Si", "Si", "Si", "Si", "Si", "Si", "Ti", "Ti", "Ti", "Ti", "Si", "Si", "Si", "Si", "Si", "Si", "Si", "Si", "Ti", "Ti", "Ti", "Ti", "Si", "Si", "Si", "Si", "Si", "Si", "Si", "Si", "Ti", "Ti", "Ti", "Ti", "Si", "Si", "Si", "Si", "Os", "Os", "Os", "Os", "Os", "Os", "Os", "Os", "Os", "Os", "Os", "Os", "Os", "Os", "Os", "Os", "Os", "Os", "Os", "Os", "Os", "Os", "Os", "Os", "Os", "Os", "Os", "Os", "Os", "Os", "Os", "Os", "Os", "Os", "Os", "Os", "Os", "Os", "Os", "Os", "Os", "Os", "Os", "Os", "Os", "Os", "Os", "Os", "Os", "Os", "Os", "Os"], "positions_angstrom": [[-2.183, 8.292, 5.5], [0.202, 4.036, 5.5], [2.588, 8.292, 5.5], [4.973, 4.036, 5.5], [8.311, 2.076, 6.058], [5.926, 6.332, 6.058], [3.541, 2.076, 6.058], [1.155, 6.332, 6.058], [0.06, 0.004, 6.697], [-2.326, 4.261, 6.697], [4.83, 0.004, 6.697], [2.445, 4.261, 6.697], [1.152, 2.168, 7.199], [-1.233, 6.425, 7.199], [5.923, 2.168, 7.199], [3.538, 6.425, 7.199], [2.358, 0.022, 8.166], [-0.028, 4.279, 8.166], [7.128, 0.022, 8.166], [4.743, 4.279, 8.166], [-1.193, 2.128, 8.786], [-3.578, 6.386, 8.786], [3.578, 2.128, 8.786], [1.193, 6.386, 8.786], [9.522, -0.017, 9.352], [7.146, 4.268, 9.373], [4.763, 0.01, 9.367], [2.361, 4.258, 9.387], [1.181, 2.13, 10.106], [-1.187, 6.426, 10.124], [5.979, 2.11, 10.126], [3.581, 6.35, 10.184], [2.402, 0.072, 10.889], [0.019, 4.327, 10.88], [7.14, -0.054, 10.858], [4.672, 4.099, 10.815], [-1.108, 2.165, 11.21], [-3.485, 6.465, 11.224], [3.498, 2.099, 11.733], [1.273, 6.418, 11.795], [4.624, 8.329, 12.228], [7.155, 4.318, 12.212], [0.099, 8.628, 12.188], [2.275, 4.202, 12.217], [1.033, 2.051, 12.7], [-1.457, 6.748, 12.709], [6.641, 1.807, 12.687], [4.455, 5.545, 12.73], [1.869, 16.003, 14.59], [3.697, 13.962, 14.635], [4.421, 16.604, 14.623], [4.83, 9.431, 14.612], [5.554, 12.084, 14.574], [6.263, 14.68, 14.455], [11.801, 8.757, 14.509], [7.464, 10.127, 14.47], [8.142, 12.746, 14.606], [8.852, 15.4, 14.641], [9.945, 10.736, 14.597], [1.149, 13.366, 14.609], [2.984, 11.443, 14.591], [2.244, 14.475, 16.738], [4.087, 12.492, 16.778], [4.827, 15.111, 16.748], [0.412, 16.443, 16.769], [5.928, 10.552, 16.732], [6.651, 13.168, 16.725], [7.36, 15.778, 16.742], [7.739, 8.583, 16.727], [8.483, 11.198, 16.759], [9.213, 13.824, 16.777], [10.319, 9.226, 16.722], [11.05, 11.845, 16.727], [3.338, 9.874, 16.739], [1.883, 15.991, 18.897], [3.718, 14.026, 18.897], [4.452, 16.646, 18.897], [4.819, 9.442, 18.897], [5.553, 12.062, 18.897], [6.287, 14.681, 18.897], [11.791, 8.787, 18.897], [7.388, 10.097, 18.897], [8.122, 12.717, 18.897], [8.856, 15.336, 18.897], [9.956, 10.752, 18.897], [1.149, 13.372, 18.897], [2.984, 11.407, 18.897], [2.25, 14.463, 21.052], [4.085, 12.498, 21.052], [4.819, 15.118, 21.052], [0.415, 16.428, 21.052], [5.92, 10.534, 21.052], [6.654, 13.153, 21.052], [7.388, 15.773, 21.052], [7.755, 8.569, 21.052], [8.489, 11.188, 21.052], [9.222, 13.808, 21.052], [10.323, 9.224, 21.052], [11.057, 11.843, 21.052], [3.351, 9.879, 21.052]]}, "notes_on_the_results": {"warnings": ["By PET-MAD's energies of known phases, these two would react, by 0.36 eV an atom. This is their contact before any new phase has grown."]}, "run_times": ["search of a film's placings with PET-MAD (100 atoms): 65 s on 16 vCPUs (Intel Xeon).", "r²SCAN+rVV10 relaxation of a slab, 5 runs (48 to 100 atoms): 33 to 471 s each on 16 vCPUs (AMD EPYC, Intel Xeon)."]}